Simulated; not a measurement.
{"formula": "NaMnNpBr6", "space_group": "P-31c", "property": "magnetic ground state among collinear orders", "method": {"name": "r²SCAN+U (U = 1.7 eV on Mn and 1 eV on Np)", "program": "dft", "known_error": "On oxides and halides with a U in our tests, it told rightly whether a magnet has a net moment or is an antiferromagnet in 158 of 184, missed measured ordered moments by 0.3 μB on average, and gave an order to 10 of 11 that really have none."}, "notes": ["The moments are spins alone, and a site's is that within a sphere whose radius is about 0.4 of its atom's shortest bond.", "The values with spin–orbit coupling rest on a further run, with no atom moved and the spins started along c. All the others leave it out. A small change in an actinide's spin doesn't show that the coupling matters little.", "The moments on neptunium are the spins alone, without the orbital moment, which opposes the spin and is usually as large or larger. The real moments on neptunium, and their order, may be quite different, or they may vanish.", "In our tests on five chlorides and bromides, the gap in r²SCAN with a U was up to 1.5 eV too narrow.", "With spin–orbit coupling a gap in r²SCAN+U is usually too narrow, so it needn't be nearer the real one than the gap without."], "caution": "Some of these results are doubtful; see the notes after them.", "structure": {"cell": {"a": 7.181, "c": 12.973}, "sites": [["Na", "2b", 0, 0, 0], ["Mn", "2c", "1/3", "2/3", 0.25], ["Np", "2d", "2/3", "1/3", 0.25], ["Br", "12i", 0.0221, 0.3606, 0.1296]], "relaxed_in": "r²SCAN+U (U = 1.7 eV on Mn and 1 eV on Np)", "starting_structure": "a calculated one from the Alexandria database"}, "values": {"magnetic_order": "antiferromagnetic", "kind_of_order_is_decided_in_this_method": false, "net_moment_μB_per_formula_unit": 0.0, "site_moments_μB": {"Mn": [4.57, -4.57], "Np": [3.77, -3.77]}, "with_spin_orbit": {"sizes_of_spin_moments_μB": {"Mn": 4.57, "Np": 3.64}}, "without_it_on_the_same_k_points": {"sizes_of_spin_moments_μB": {"Mn": 4.57, "Np": 3.77}}, "list_of_orders": [{"order": "the ground state's order (spins opposed in all of the Mn–Np pairs at 4.15 Å and none at 6.49 Å)", "energy_meV_per_magnetic_atom": -5.9}, {"order": "spins opposed in all of the Mn–Np pairs at 4.15 Å and half at 6.49 Å", "energy_meV_per_magnetic_atom": -5.7}, {"order": "Mn opposed to Np (spins opposed in all of the Mn–Np pairs at 4.15 Å and all at 6.49 Å)", "energy_meV_per_magnetic_atom": -5.5}, {"order": "spins opposed in 2/3 of the Mn–Np pairs at 4.15 Å and none at 6.49 Å", "energy_meV_per_magnetic_atom": -3.9}, {"order": "parallel spins", "energy_meV_per_magnetic_atom": 0}]}, "ground_state": {"method": "r²SCAN+U", "program": "dft", "energy_above_hull_meV_per_atom": 35}, "notes_on_the_results": {"notes": ["By their coarse meshes of k-points, the list's energies can be several meV off.", "The magnetic order is undecided, since the lowest states are too close to rank with confidence. One of them has a net moment of 1.0 μB per formula unit, and the values are for another. Spins are opposed in all of the Mn–Np pairs at 4.15 Å. The spins form alternating (100) layers, 2.1 to 4.1 Å apart.", "This is the lowest state found from 13 collinear starts. The list's distances and energies, per Mn or Np atom, are from rougher runs with fewer k-points, on the structure relaxed from parallel spins. With the full k-points, and relaxed only where that promised a gain, this state lies 5.9 meV per Mn or Np atom below parallel spins. Relaxing this order promised next to no gain, so its structure is the one to which the parallel start relaxed. The list leaves out further states, from −3.9 up.", "The electrons with a U may settle in several states, and this is the lowest that a search found in this cell."]}}